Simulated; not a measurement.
{"formula": "Hf3S", "space_group": "Cmcm", "property": "relaxed structure and formation energy", "method": {"name": "r²SCAN", "program": "dft", "known_error": "On compounds other than oxides and halides in our tests, it missed measured formation enthalpies by 0.06 eV per atom and volumes by 1.6% on average. Its competing phases and elements may have used any of our builds. Put on one zero, their energies agreed within 0.13 meV per atom in nine of ten, but about one magnetic run in fifty ended in another state."}, "notes": ["A learned potential took the relaxation's first steps, and DFT finished it. No distortion of lower symmetry was looked for, except any that an order of spins or orbitals brings, so the crystal may be unstable against one.", "The values with spin–orbit coupling rest on a further run, with no atom moved. All the others leave it out.", "The hull is built from a list of measured and predicted phases of these elements, in the same method. Most of those were relaxed by a learned potential and then loosely by DFT, which in a few left the potential's cell as it was.", "In our tests the cohesive energies of 22 transition metals missed by 0.4 eV per atom on average, and a compound carries its elements' errors in proportion.", "The states at the Fermi level are averaged over about 0.1 eV.", "A label such as Hf1 counts that element's sites, in the structure's order.", "The formation energy is relative to hcp Hf and orthorhombic S₈.", "Our list of phases has no other structure of this formula, so none was compared."], "structure": {"cell": {"a": 3.468, "b": 10.087, "c": 8.61}, "sites": [["Hf", "4c", 0, 0.0667, 0.25], ["Hf", "8f", 0, 0.3648, 0.0448], ["S", "4c", 0, 0.7783, 0.25]], "relaxed_in": "r²SCAN", "before_relaxation": {"source": "a calculated one from the Alexandria database", "space_group": "Cmcm", "cell": {"a": 3.365, "b": 10.265, "c": 8.868}, "sites": [["Hf", "4c", 0, 0.0708, 0.25], ["Hf", "8f", 0, 0.3669, 0.0483], ["S", "4c", 0, 0.7791, 0.25]]}}, "values": {"formation_energy_eV_per_atom": -0.782, "energy_above_hull_meV_per_atom": 95, "cohesive_energy_eV_per_atom": 6.29, "band_gap_eV": 0.0, "states_at_fermi_level_per_eV_per_atom": 0.6, "unenhanced_sommerfeld_coefficient_mJ_per_K2_per_mol_of_atoms": 1.42, "density_g_per_cm3": 12.51, "volume_Å3_per_atom": 18.83, "magnetic_order": "none", "formation_energy_with_spin_orbit_eV_per_atom": -0.783, "band_gap_with_spin_orbit_eV": 0.0, "states_at_fermi_level_with_spin_orbit_per_eV_per_atom": 0.6, "dimensions_of_bonding": 3, "is_polar": false, "nearest_neighbours_Å": {"Hf–S": 2.62}, "neighbours": {"Hf1": "3 S (2 at 2.75 and 1 at 2.91 Å) and 12 Hf at 3.15 to 3.49 Å", "Hf2": "3 S (2 at 2.62 and 1 at 2.92 Å) and 11 Hf at 2.84 to 3.53 Å", "S": "9 Hf at 2.62 to 2.92 Å"}, "lowest_mixture_of_other_formulas": [{"formula": "Hf2S", "space_group": "P6_3/mmc", "share_of_atoms": 0.75, "formation_energy_eV_per_atom": -1.17, "structure_is_from": "the Materials Project"}, {"formula": "Hf", "share_of_atoms": 0.25}], "energy_above_that_mixture_meV_per_atom": 95}, "notes_on_the_results": {"notes": ["Through its 3 S, Hf1 shares edges with 2 Hf, and corners with 20 Hf (Hf–S–Hf 67 to 141°). Through its 3 S, Hf2 shares edges with 4 Hf, and corners with 16 Hf (Hf–S–Hf 67 to 141°).", "No lower state came from starting with parallel spins."]}, "run_times": {"relaxation_and_ground_state": ["The learned potential PET-MAD, first guess at the structure, which DFT may not use (8 atoms): 18 s on 4 vCPUs (AMD EPYC).", "r²SCAN single point, 5 runs (8 atoms): from 13 s (80 k-points, spin-polarised) to 28 s (240 k-points, spin-polarised, light settings) on 4 vCPUs, summing to 93 s.", "r²SCAN relaxation (8 atoms, 288 k-points, 9 steps): 77 s on 4 vCPUs (Intel Xeon Platinum 8488C).", "r²SCAN single point with band energies (8 atoms, 288 k-points, bands at 274 k-points): 54 s on 4 vCPUs (Intel Xeon Platinum 8488C).", "r²SCAN single point with density of states (8 atoms, 144 k-points, 1,152-point k-mesh for the density of states): 15 s on 4 vCPUs (AMD EPYC 9R45).", "r²SCAN+SOC single point with density of states (8 atoms, 144 k-points, 1,152-point k-mesh for the density of states): 84 s on 4 vCPUs (Intel Xeon 6975P-C).", "Together these used 23 vCPU-minutes."]}}